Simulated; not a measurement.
{"material": "amorphous SiO₂/largely crystalline HfO₂ with an oxide layer of 75% Nb and 25% Ba", "family": "dipole layers between amorphous silica and largely crystalline hafnia", "design": {"dopant": "Nb", "codopant": "Ba", "share": 25}, "added_cations_1e14_per_cm2": {"Ba": 1.81, "Nb": 5.44}, "method": "Learned potentials made this structure. NEP89 quenched the two films, and PET-MAD relaxed them, and then, with every mass set to 25 u, melted the middle of the stack at 5000 K, held it at 3200 K for 4.5 ps, cooled it to 1400 K in 9 ps and then to 100 K, and relaxed it. r²SCAN at 500 eV (PAW, Γ point, dipole correction) then relaxed it for up to 12 steps, towards 0.12 eV/Å. Atoms tagged 0 stayed where the potentials put them, and those tagged 2 moved as one body. The undoped stacks' and crystalline oxides' values were calculated beforehand in the DFT code, with the same PAW files. A threshold shift is the vacuum step of a blank, which is the same stack with a layer of HfO₂, less this stack's.", "check_against_measurements": "This method missed its check: for six elements, differences between mean shifts were 0.32 V off, where 0.25 was allowed and predicting no change gives 0.44. That supports a large change's direction, and not its size. The other quantities are unchecked. No measured shift was compared for Ba. No measured shift was compared for Nb.", "limits": "There is no silicon channel, gate metal or fixed charge, and the layer was put at the interface by hand. The potentials have no explicit long-range electrostatics. PET-MAD's energies favour large dipoles more than r²SCAN's do, so it probably exaggerates differences between layers. The slab's free faces can set its gap. The melt's height is fixed by an assumed volume for each oxide, which the added thickness mostly repeats.", "note": "This is one small glass. Its step scatters from glass to glass by 0.6 to 1.2 V, depending on the layer, so only the mean of many is a prediction. A state's shares are as the DFT code divides it among the atoms, and another division would give other shares.", "zero_of_the_shifts": "The blank only adds HfO₂ to HfO₂, which should shift nothing, yet its vacuum step lies 0.26 ± 0.05 V from that of the stack with no layer, for an unknown cause. So the zero of these shifts is unsure by about that much, and those from the blank were mostly more negative than the measured ones.", "threshold_shift_of_all_cells_V": {"mean": -0.672, "standard_error": 0.066, "cells": 127, "mean_from_the_stack_with_no_layer": -0.406}, "r2SCAN": {"vacuum_step_hafnia_less_silica_eV": -0.563, "slab_gap_eV": 3.358, "highest_filled_state_shares": {"Si": 0.01, "O": 0.96, "Hf": 0.01, "Nb": 0.02, "Ba": 0.0}, "lowest_empty_state_shares": {"Si": 0.0, "O": 0.32, "Hf": 0.06, "Nb": 0.62, "Ba": 0.0}, "threshold_shift_V": -1.289, "largest_force_left_eV_per_angstrom": 0.053, "dopants": {"Ba": {"effective_coordination_number": 5.01, "oxygen_bond_angstrom": 2.677, "share_of_its_oxygens_on_Si": 0.42, "share_of_its_oxygens_on_Hf": 0.33}, "Nb": {"effective_coordination_number": 5.0, "oxygen_bond_angstrom": 1.944, "share_of_its_oxygens_on_Si": 0.17, "share_of_its_oxygens_on_Hf": 0.69}}, "Si_O_Si_bridges": 44, "oxygens_on_one_Si": 8, "O_O_bonds": 0}, "structure_from_the_learned_potentials": {"cell_angstrom": [10.5, 10.5, 30.0], "elements": "Si Si Si O O O O O Si O O O O O O O O O Si O Si O O O Si O O O O O Si O Si O O Si Si O Si Si Si O O O Si O O O Si O O Si O Si Si O O O O O O O O Si O O O Si Si O Si Si Hf O O Hf Hf O Hf O O O O O O Hf O Hf O Hf Hf O O Hf Hf O O O O Hf O O Hf O O O O Hf Hf Hf O Hf O O O O O Hf O O O O O Hf O Hf Hf O Hf O O O Hf O Hf O O O O O Hf O O O O O Nb O O Nb Nb O O O O O O O Nb Ba Nb Nb O O Ba O O O O", "tags": "1010001100100101101101001010101101011000111101100110110100011001010110001221222122211212222212121222111211211122111121211121212211112222212111211111111111111111111111111", "positions_angstrom": [[5.007, 9.62, 10.783], [5.356, 6.507, 6.016], [5.527, 1.591, 9.336], [4.18, 5.397, 5.855], [1.628, 4.806, 5.784], [1.114, 8.47, 7.95], [4.874, 2.493, 10.5], [5.135, 4.188, 12.52], [8.049, 5.33, 6.228], [6.78, 2.412, 8.681], [0.557, 5.888, 11.746], [6.089, 2.103, 6.164], [2.906, 4.525, 8.079], [1.646, 3.818, 12.953], [0.042, 10.028, 6.152], [7.131, 3.721, 10.997], [1.245, 0.791, 10.692], [6.75, 5.894, 5.423], [3.436, 5.501, 9.308], [3.431, 10.007, 10.451], [1.043, 8.726, 6.358], [5.298, 8.186, 10.026], [2.514, 9.02, 5.799], [9.442, 9.755, 8.484], [0.409, 1.888, 9.734], [4.476, 9.098, 7.702], [5.15, 9.733, 12.389], [7.927, 3.803, 6.736], [6.432, 7.836, 17.041], [8.487, 1.21, 6.933], [8.679, 3.591, 10.615], [9.294, 2.167, 10.032], [0.017, 8.71, 9.108], [2.273, 8.356, 12.004], [3.513, 2.834, 6.142], [0.662, 4.225, 11.701], [6.828, 9.113, 16.153], [0.571, 7.324, 5.698], [4.574, 1.642, 6.515], [4.758, 7.742, 8.536], [5.502, 3.91, 10.983], [9.601, 3.763, 11.99], [4.928, 0.938, 14.62], [6.032, 9.132, 14.697], [0.358, 5.767, 6.137], [1.042, 3.342, 10.326], [0.634, 8.986, 10.509], [5.62, 6.753, 7.599], [9.351, 6.058, 8.662], [2.707, 5.797, 10.729], [9.018, 4.834, 9.65], [4.083, 9.208, 6.121], [4.904, 4.976, 9.865], [1.996, 6.704, 11.889], [9.804, 0.37, 7.355], [9.636, 7.398, 9.458], [4.896, 7.964, 5.397], [0.142, 5.61, 7.757], [4.504, 1.344, 8.12], [7.258, 0.683, 13.289], [2.576, 6.235, 13.345], [0.369, 1.413, 8.06], [4.37, 0.25, 5.698], [2.228, 4.818, 14.148], [9.456, 5.36, 5.401], [0.262, 10.492, 14.872], [3.315, 7.041, 8.703], [1.947, 9.756, 10.977], [5.937, 10.456, 13.698], [8.207, 6.273, 7.548], [3.06, 4.377, 6.456], [7.349, 2.369, 7.145], [6.377, 7.664, 19.082], [9.842, 5.196, 24.547], [6.345, 8.002, 24.602], [8.082, 10.296, 20.472], [1.095, 9.154, 24.171], [9.844, 10.445, 24.548], [8.092, 3.903, 24.176], [1.101, 4.988, 15.254], [1.094, 7.684, 22.781], [1.092, 5.159, 22.589], [2.842, 5.196, 24.542], [2.746, 3.794, 20.66], [9.65, 3.691, 20.267], [2.844, 1.32, 23.072], [9.149, 2.704, 16.95], [8.095, 9.152, 24.176], [6.34, 2.753, 24.603], [6.343, 1.316, 23.078], [1.093, 3.904, 24.171], [8.091, 2.432, 22.789], [6.266, 6.293, 20.909], [2.844, 6.57, 23.073], [8.028, 4.94, 20.466], [4.602, 10.409, 22.59], [6.347, 9.056, 20.649], [2.844, 8.006, 24.598], [4.599, 5.16, 22.591], [4.594, 3.903, 24.173], [1.138, 3.364, 18.739], [2.875, 6.317, 20.826], [1.165, 10.075, 20.503], [8.094, 7.683, 22.787], [3.46, 2.621, 17.034], [1.007, 7.981, 15.795], [8.093, 5.156, 22.592], [2.928, 7.52, 19.219], [4.039, 4.67, 17.213], [2.856, 2.298, 19.242], [4.596, 7.684, 22.784], [9.841, 1.317, 23.075], [10.014, 0.186, 17.605], [1.39, 0.89, 18.99], [4.678, 1.084, 18.92], [9.784, 7.727, 17.48], [8.093, 10.407, 22.593], [0.577, 6.262, 16.763], [6.343, 5.194, 24.55], [9.941, 1.0, 20.772], [2.911, 9.016, 20.769], [8.124, 6.449, 19.147], [1.092, 10.409, 22.589], [10.081, 1.935, 18.772], [9.847, 8.005, 24.599], [4.615, 10.141, 20.465], [4.597, 9.154, 24.173], [1.091, 2.432, 22.781], [0.895, 4.734, 20.373], [8.022, 1.412, 19.139], [9.829, 9.002, 20.778], [9.844, 6.253, 20.963], [6.345, 6.567, 23.076], [4.594, 2.434, 22.783], [9.843, 6.568, 23.074], [6.344, 10.444, 24.551], [2.845, 10.446, 24.541], [0.651, 6.042, 18.849], [2.842, 2.756, 24.597], [4.531, 8.69, 18.927], [4.599, 4.956, 20.529], [2.942, 1.07, 20.949], [9.844, 2.755, 24.6], [8.135, 8.896, 19.004], [4.684, 6.128, 18.835], [4.551, 3.644, 18.956], [10.195, 9.466, 16.229], [5.768, 4.947, 16.381], [9.117, 5.356, 16.561], [9.718, 7.647, 19.369], [6.338, 2.372, 19.184], [7.451, 4.052, 18.634], [7.353, 3.84, 14.777], [5.946, 0.19, 10.013], [6.302, 1.057, 20.906], [6.275, 10.452, 16.883], [3.663, 4.522, 14.922], [2.698, 6.254, 17.248], [5.675, 4.749, 14.327], [3.515, 8.202, 15.047], [4.674, 1.039, 16.56], [7.888, 4.039, 16.72], [3.474, 10.242, 16.697], [8.385, 9.254, 15.704], [9.188, 1.875, 14.125], [6.324, 3.686, 20.733], [5.88, 6.416, 14.01], [1.13, 8.506, 19.114], [6.214, 2.439, 17.281]]}, "structure_after_r2SCAN": {"cell_angstrom": [10.5, 10.5, 30.0], "elements": "Si Si Si O O O O O Si O O O O O O O O O Si O Si O O O Si O O O O O Si O Si O O Si Si O Si Si Si O O O Si O O O Si O O Si O Si Si O O O O O O O O Si O O O Si Si O Si Si Hf O O Hf Hf O Hf O O O O O O Hf O Hf O Hf Hf O O Hf Hf O O O O Hf O O Hf O O O O Hf Hf Hf O Hf O O O O O Hf O O O O O Hf O Hf Hf O Hf O O O Hf O Hf O O O O O Hf O O O O O Nb O O Nb Nb O O O O O O O Nb Ba Nb Nb O O Ba O O O O", "tags": "1010001100100101101101001010101101011000111101100110110100011001010110001221222122211212222212121222111211211122111121211121212211112222212111211111111111111111111111111", "positions_angstrom": [[4.962, 9.618, 10.68], [5.356, 6.507, 6.016], [5.535, 1.576, 9.323], [4.18, 5.397, 5.855], [1.628, 4.806, 5.784], [1.114, 8.47, 7.95], [4.878, 2.47, 10.48], [5.032, 4.223, 12.398], [8.049, 5.33, 6.228], [6.78, 2.412, 8.681], [0.595, 5.914, 11.586], [6.089, 2.103, 6.164], [2.906, 4.525, 8.079], [1.711, 3.821, 12.772], [0.042, 10.028, 6.152], [7.135, 3.708, 10.996], [1.278, 0.84, 10.67], [6.75, 5.894, 5.423], [3.478, 5.494, 9.287], [3.4, 9.99, 10.271], [1.043, 8.726, 6.358], [5.312, 8.165, 10.006], [2.514, 9.02, 5.799], [9.442, 9.755, 8.484], [0.415, 1.902, 9.708], [4.476, 9.098, 7.702], [5.002, 9.768, 12.268], [7.927, 3.803, 6.736], [6.277, 7.783, 16.771], [8.487, 1.21, 6.933], [8.68, 3.59, 10.598], [9.3, 2.158, 10.037], [0.017, 8.71, 9.108], [2.298, 8.359, 11.881], [3.513, 2.834, 6.142], [0.682, 4.255, 11.581], [6.725, 9.08, 15.932], [0.571, 7.324, 5.698], [4.574, 1.642, 6.515], [4.758, 7.742, 8.536], [5.506, 3.9, 10.915], [9.634, 3.802, 11.937], [4.825, 0.948, 14.416], [5.965, 9.124, 14.465], [0.358, 5.767, 6.137], [1.034, 3.379, 10.206], [0.583, 9.071, 10.505], [5.62, 6.753, 7.599], [9.351, 6.058, 8.662], [2.824, 5.779, 10.739], [8.991, 4.822, 9.614], [4.083, 9.208, 6.121], [4.965, 4.946, 9.752], [2.027, 6.718, 11.815], [9.804, 0.37, 7.355], [9.649, 7.392, 9.456], [4.896, 7.964, 5.397], [0.142, 5.61, 7.757], [4.504, 1.344, 8.12], [7.152, 0.702, 13.079], [2.522, 6.262, 13.299], [0.369, 1.413, 8.06], [4.37, 0.25, 5.698], [2.204, 4.794, 14.01], [9.456, 5.36, 5.401], [0.179, 10.394, 14.613], [3.315, 7.041, 8.703], [1.95, 9.784, 10.908], [5.842, 10.476, 13.523], [8.207, 6.273, 7.548], [3.06, 4.377, 6.456], [7.349, 2.369, 7.145], [6.221, 7.59, 18.822], [9.686, 5.103, 24.264], [6.189, 7.91, 24.319], [7.928, 10.211, 20.189], [0.939, 9.061, 23.888], [9.688, 10.353, 24.265], [7.936, 3.811, 23.893], [1.021, 4.885, 15.06], [0.938, 7.591, 22.498], [0.936, 5.067, 22.306], [2.686, 5.104, 24.26], [2.598, 3.714, 20.382], [9.504, 3.62, 20.009], [2.688, 1.228, 22.79], [9.01, 2.611, 16.7], [7.94, 9.06, 23.893], [6.184, 2.661, 24.32], [6.187, 1.224, 22.795], [0.937, 3.811, 23.888], [7.935, 2.34, 22.506], [6.122, 6.212, 20.628], [2.688, 6.478, 22.79], [7.883, 4.867, 20.196], [4.446, 10.317, 22.307], [6.185, 8.977, 20.365], [2.688, 7.914, 24.315], [4.443, 5.068, 22.308], [4.438, 3.811, 23.89], [0.976, 3.306, 18.47], [2.72, 6.225, 20.56], [1.009, 10.0, 20.22], [7.938, 7.59, 22.504], [3.313, 2.599, 16.799], [0.941, 7.912, 15.573], [7.937, 5.064, 22.31], [2.759, 7.449, 18.978], [3.959, 4.618, 16.989], [2.697, 2.236, 18.965], [4.44, 7.592, 22.502], [9.685, 1.225, 22.792], [9.885, 0.114, 17.352], [1.24, 0.832, 18.728], [4.531, 1.023, 18.653], [9.634, 7.643, 17.192], [7.937, 10.315, 22.31], [0.487, 6.204, 16.518], [6.187, 5.101, 24.267], [9.781, 0.912, 20.491], [2.748, 8.923, 20.503], [7.966, 6.37, 18.857], [0.936, 10.317, 22.306], [9.934, 1.866, 18.509], [9.691, 7.913, 24.316], [4.446, 10.061, 20.182], [4.441, 9.061, 23.89], [0.935, 2.34, 22.498], [0.748, 4.656, 20.106], [7.867, 1.331, 18.871], [9.675, 8.916, 20.491], [9.689, 6.179, 20.669], [6.189, 6.475, 22.794], [4.438, 2.342, 22.5], [9.687, 6.476, 22.791], [6.188, 10.351, 24.268], [2.689, 10.354, 24.258], [0.546, 5.992, 18.593], [2.686, 2.664, 24.314], [4.359, 8.615, 18.645], [4.457, 4.875, 20.269], [2.796, 0.979, 20.661], [9.688, 2.663, 24.317], [7.982, 8.823, 18.72], [4.546, 6.056, 18.582], [4.43, 3.566, 18.722], [10.108, 9.392, 15.986], [5.72, 4.92, 16.206], [9.049, 5.264, 16.336], [9.56, 7.57, 19.083], [6.189, 2.292, 18.945], [7.322, 3.956, 18.396], [7.301, 3.81, 14.554], [5.957, 0.158, 9.941], [6.135, 0.973, 20.619], [6.114, 10.387, 16.669], [3.629, 4.494, 14.771], [2.596, 6.193, 17.0], [5.648, 4.756, 14.17], [3.521, 8.141, 15.03], [4.534, 1.022, 16.339], [7.789, 3.987, 16.492], [3.286, 10.268, 16.465], [8.279, 9.225, 15.493], [9.123, 1.793, 13.953], [6.19, 3.595, 20.49], [5.887, 6.42, 13.857], [0.979, 8.46, 18.815], [6.06, 2.391, 17.024]]}, "run_times": ["melt and quench of 2 cells with the learned potential PET-MAD, 64 runs (169 atoms): 2,236 to 5,344 s each on 4 vCPUs (AMD EPYC, Intel Xeon).", "r²SCAN relaxation, 127 runs (169 atoms): 127 to 1,087 s each on 16 vCPUs (AMD EPYC, Intel Xeon).", "HSE06 single point, 4 runs (169 atoms): 777 to 958 s each on 16 vCPUs (Intel Xeon)."]}